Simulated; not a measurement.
{"material": "amorphous Al₀.₇Ga₀.₃O₁.₀₉N₀.₂₇ on InAs", "family": "amorphous insulators on silicon, germanium and other cubic channels", "design": {"channel": "InAs", "host": "Al", "guest": "Ga", "share": 0.3, "nitrogen": 0.2}, "what": "one periodic stack of amorphous Al₀.₇Ga₀.₃O₁.₀₉N₀.₂₇ and InAs(001), with two interfaces", "formula": "Al56Ga24In48As40N24O96", "method": "A stack is periodic, with two abrupt interfaces on InAs(001), and has no native oxide, interlayer, hydrogen or fixed charge. Both of the channel's faces end in In. The insulator has just enough extra anions to take the electrons of the faces' cut bonds. The insulator was melted and quenched between the faces by the learned potential PET-MAD, with every mass set to 25 u, under restraints that keep the channel whole, its back bonds free of anions, the anions apart and the film unpolarised. Then r²SCAN relaxed it for up to about eight steps at one k-point, with the channel's inner planes held, and lined up the two sides by the potentials at their atoms. The insulator's edges are medians over 6 cells of the glass alone, which PET-MAD quenched and r²SCAN relaxed. They are from PBE0 with 1/ε∞ of exact exchange, in one snapshot of PET-MAD's zero-point and 300 K vibrations. The channel's edges are HSE06's at r²SCAN's lattice, with the valence edge raised as spin–orbit coupling raises r²SCAN's. The code is our DFT code, but for the channel's lattice and spin–orbit shift and the glass's ε∞, which are VASP's.", "check_against_measurements": {"summary": "This method failed its check, against internal photoemission from one group on 12 channels and photoemission from seven groups on silicon. Between channels, a change in the insulator's conduction edge over the channel's valence edge was 0.68 eV off (root mean square), where 0.5 was allowed and predicting no change gives 0.70. A change of insulator was 0.69 eV off for electrons, against 0.64, and 0.87 for holes, against 0.92. Without silica, both were about twice as far off as predicting no change. Against internal photoemission, the conduction edges of insulators other than silica lay 0.5 eV too low on silicon, on average, and 0.5 eV too high on germanium. Barriers for holes were 0.7 eV too high on average, and Al₂O₃'s and HfO₂'s on silicon 0.9 to 2.3 eV too high. Nine of the alloy channels weren't compared, SiGe among them. The channel's gap, which the barrier for electrons subtracts, is unchecked, as are the density, the permittivity and the bonds.", "properties": {}}, "caveats": ["The potential feels no long-range field, and it sets where the ions near the interface end up, and so the interface's dipole. Melting eight pairs again in r²SCAN moved their mean barriers by up to 0.7 eV, and the standard errors leave that out.", "A stack has a gap if r²SCAN gives it over 0.3 eV at its one k-point. The others are averaged in, and the mean is unsound if they are the majority.", "By our own rule, a cell is partly crystallised if its cations' strongest Bragg peak is over half a perfect crystal's. Glassy ones have 0.15 to 0.4 of it, and some lie between.", "The hybrid's gaps of these glasses can miss those of real films by about 2 eV either way. Silica's is 9.9 eV against a measured 8.9 (Afanas'ev and Stesmans, 2000)."], "against_photoemission": "This very pair wasn't compared. In the check's Al₂O₃ on InAs, the insulator's conduction edge over the channel's valence edge is 0.26 eV above one group's measured value, and the barrier for holes is 0.80 eV above what follows from that group's gap of the insulator. Nitrogen moves the valence edge, and this design may miss by another amount.", "this_stack": {"electron_barrier_ev": 3.34, "hole_barrier_ev": 1.352, "r2scan_gap_at_one_k_point_ev": 0.499}, "mean_of_all_stacks": {"electron_barrier_ev": 2.385, "hole_barrier_ev": 2.309, "percent_with_a_gap": 100.0}, "partly_crystallised": false, "strongest_bragg_peak_of_the_cations": 0.159, "mean_atom_of_the_channel_faces": {"bonds_to_insulator_anions": 2.188, "bonds_to_insulator_cations": 0.562, "bonds_along_the_face": 0.0, "share_with_under_four_bonds": 0.062}, "largest_force_left_ev_angstrom": 0.069, "quench_ps": 14.1, "structure_from_learned_potential": {"lattice_angstrom": [[12.219, 0.0, 0.0], [0.0, 12.219, 0.0], [0.0, 0.0, 34.393]], "sites_fractional": [["In", 0.0275, 0.0223, 0.4525], ["In", 0.2271, 0.2412, 0.4285], ["In", 0.9538, 0.4651, 0.4385], ["In", 0.2816, 0.8089, 0.4486], ["In", 0.5162, 0.0161, 0.4443], ["In", 0.7254, 0.2702, 0.451], ["In", 0.5043, 0.5331, 0.4478], ["In", 0.7411, 0.7539, 0.4411], ["As", 0.1083, 0.3821, 0.3929], ["As", 0.382, 0.1273, 0.3972], ["As", 0.1294, 0.8901, 0.4023], ["As", 0.3661, 0.6411, 0.4045], ["As", 0.6135, 0.389, 0.4012], ["As", 0.8743, 0.1367, 0.4099], ["As", 0.6299, 0.8857, 0.3973], ["As", 0.8776, 0.6318, 0.3984], ["In", 0.9897, 0.2407, 0.3543], ["In", 0.2539, 0.0035, 0.3542], ["In", 0.0077, 0.7557, 0.3558], ["In", 0.2553, 0.5084, 0.3557], ["In", 0.5046, 0.2564, 0.3547], ["In", 0.7618, 0.0095, 0.3568], ["In", 0.5007, 0.7517, 0.3563], ["In", 0.7494, 0.5022, 0.3555], ["As", 0.125, 0.125, 0.3109], ["As", 0.375, 0.375, 0.3109], ["As", 0.125, 0.625, 0.3109], ["As", 0.375, 0.875, 0.3109], ["As", 0.625, 0.125, 0.3109], ["As", 0.875, 0.375, 0.3109], ["As", 0.625, 0.625, 0.3109], ["As", 0.875, 0.875, 0.3109], ["In", 0.0, 0.0, 0.2665], ["In", 0.25, 0.25, 0.2665], ["In", 0.0, 0.5, 0.2665], ["In", 0.25, 0.75, 0.2665], ["In", 0.5, 0.0, 0.2665], ["In", 0.75, 0.25, 0.2665], ["In", 0.5, 0.5, 0.2665], ["In", 0.75, 0.75, 0.2665], ["As", 0.125, 0.375, 0.222], ["As", 0.375, 0.125, 0.222], ["As", 0.125, 0.875, 0.222], ["As", 0.375, 0.625, 0.222], ["As", 0.625, 0.375, 0.222], ["As", 0.875, 0.125, 0.222], ["As", 0.625, 0.875, 0.222], ["As", 0.875, 0.625, 0.222], ["In", 0.0, 0.25, 0.1776], ["In", 0.25, 0.0, 0.1776], ["In", 0.0, 0.75, 0.1776], ["In", 0.25, 0.5, 0.1776], ["In", 0.5, 0.25, 0.1776], ["In", 0.75, 0.0, 0.1776], ["In", 0.5, 0.75, 0.1776], ["In", 0.75, 0.5, 0.1776], ["As", 0.125, 0.125, 0.1332], ["As", 0.375, 0.375, 0.1332], ["As", 0.125, 0.625, 0.1332], ["As", 0.375, 0.875, 0.1332], ["As", 0.625, 0.125, 0.1332], ["As", 0.875, 0.375, 0.1332], ["As", 0.625, 0.625, 0.1332], ["As", 0.875, 0.875, 0.1332], ["In", 0.0027, 0.9983, 0.0866], ["In", 0.242, 0.2604, 0.0893], ["In", 0.9986, 0.5041, 0.0911], ["In", 0.2432, 0.761, 0.0887], ["In", 0.5054, 0.997, 0.0878], ["In", 0.7472, 0.2501, 0.0918], ["In", 0.4996, 0.4984, 0.0906], ["In", 0.7494, 0.7552, 0.0879], ["As", 0.1095, 0.3818, 0.0428], ["As", 0.3898, 0.1474, 0.0485], ["As", 0.1295, 0.8799, 0.0391], ["As", 0.3722, 0.6266, 0.0477], ["As", 0.6369, 0.3836, 0.0467], ["As", 0.8701, 0.135, 0.0473], ["As", 0.6306, 0.8792, 0.0372], ["As", 0.9023, 0.652, 0.048], ["In", 0.9717, 0.265, 0.9963], ["In", 0.2441, 0.044, 0.0082], ["In", 0.9901, 0.7666, 0.9859], ["In", 0.2104, 0.5414, 0.008], ["In", 0.5066, 0.2756, 0.002], ["In", 0.774, 0.0081, 0.9961], ["In", 0.5282, 0.7082, 0.0053], ["In", 0.7863, 0.5103, 0.0133], ["O", 0.9292, 0.7037, 0.8612], ["O", 0.6823, 0.1032, 0.9522], ["O", 0.8418, 0.0347, 0.6772], ["N", 0.0315, 0.2034, 0.696], ["Ga", 0.981, 0.7653, 0.5029], ["Al", 0.5394, 0.4416, 0.5419], ["O", 0.7054, 0.8033, 0.632], ["Al", 0.8344, 0.266, 0.7714], ["Ga", 0.7416, 0.8171, 0.5299], ["Ga", 0.3643, 0.5763, 0.538], ["Al", 0.9637, 0.5593, 0.8701], ["Al", 0.1748, 0.9565, 0.8844], ["Al", 0.7925, 0.166, 0.9202], ["Ga", 0.3988, 0.1833, 0.9238], ["Al", 0.0135, 0.8157, 0.8466], ["O", 0.1285, 0.6575, 0.972], ["Al", 0.5838, 0.8526, 0.729], ["Ga", 0.0248, 0.3705, 0.7146], ["O", 0.2153, 0.1009, 0.5573], ["O", 0.3167, 0.8167, 0.8216], ["O", 0.1352, 0.7424, 0.4855], ["O", 0.7823, 0.9473, 0.8027], ["O", 0.1834, 0.0717, 0.8533], ["Al", 0.8392, 0.7947, 0.6112], ["N", 0.8116, 0.3004, 0.8985], ["O", 0.7806, 0.147, 0.7483], ["Ga", 0.0626, 0.3888, 0.7974], ["O", 0.8494, 0.8769, 0.5678], ["O", 0.8459, 0.5461, 0.9], ["Al", 0.6309, 0.1515, 0.7514], ["Al", 0.78, 0.0043, 0.723], ["N", 0.904, 0.797, 0.6604], ["O", 0.5269, 0.8764, 0.7756], ["O", 0.2992, 0.7638, 0.6843], ["Al", 0.9195, 0.9913, 0.5433], ["Al", 0.0622, 0.1736, 0.7488], ["O", 0.2722, 0.7105, 0.5595], ["Al", 0.6974, 0.1975, 0.8434], ["N", 0.6632, 0.5395, 0.5431], ["Al", 0.9583, 0.93, 0.6819], ["N", 0.3295, 0.5572, 0.7271], ["N", 0.7311, 0.0842, 0.8789], ["Al", 0.9226, 0.4008, 0.5198], ["O", 0.4874, 0.6325, 0.9485], ["O", 0.0542, 0.2527, 0.6156], ["O", 0.8982, 0.5164, 0.5483], ["O", 0.5479, 0.9138, 0.9228], ["N", 0.6163, 0.1442, 0.4762], ["Al", 0.4664, 0.7983, 0.8161], ["O", 0.0118, 0.0744, 0.7845], ["O", 0.9308, 0.9385, 0.9811], ["O", 0.7999, 0.4248, 0.6162], ["Al", 0.6939, 0.0557, 0.5121], ["Ga", 0.8087, 0.5034, 0.6761], ["O", 0.8811, 0.7295, 0.9452], ["O", 0.852, 0.655, 0.5979], ["O", 0.6672, 0.6138, 0.9888], ["Al", 0.6464, 0.3817, 0.7292], ["Al", 0.4125, 0.9773, 0.9163], ["N", 0.1056, 0.1443, 0.984], ["Al", 0.3422, 0.0845, 0.6472], ["Ga", 0.5497, 0.3752, 0.9024], ["O", 0.4288, 0.8186, 0.6143], ["N", 0.4176, 0.3804, 0.6662], ["Al", 0.4831, 0.1714, 0.8407], ["Al", 0.1831, 0.5794, 0.7421], ["Al", 0.7638, 0.7589, 0.6792], ["O", 0.0264, 0.4658, 0.6071], ["Al", 0.9861, 0.5966, 0.5852], ["Al", 0.529, 0.1895, 0.5177], ["Al", 0.3965, 0.8449, 0.6624], ["O", 0.0415, 0.4312, 0.4919], ["Al", 0.1669, 0.6717, 0.5287], ["O", 0.5457, 0.4883, 0.7255], ["O", 0.1435, 0.3853, 0.6738], ["O", 0.8606, 0.2415, 0.636], ["Al", 0.8046, 0.4267, 0.9247], ["Al", 0.8185, 0.7119, 0.9009], ["N", 0.7169, 0.6178, 0.6805], ["N", 0.4797, 0.0949, 0.8893], ["N", 0.6027, 0.7999, 0.5571], ["O", 0.4532, 0.4797, 0.5024], ["Al", 0.2122, 0.2219, 0.8532], ["O", 0.9333, 0.3008, 0.5564], ["O", 0.1846, 0.6747, 0.7778], ["Al", 0.1269, 0.0307, 0.6079], ["O", 0.6667, 0.6815, 0.9047], ["N", 0.4597, 0.5264, 0.5795], ["O", 0.2687, 0.5421, 0.6377], ["O", 0.3904, 0.1454, 0.5181], ["Al", 0.9343, 0.1378, 0.6612], ["Al", 0.6009, 0.8079, 0.8873], ["Ga", 0.4815, 0.8403, 0.5159], ["O", 0.43, 0.4759, 0.8933], ["O", 0.2498, 0.4901, 0.9502], ["O", 0.307, 0.9029, 0.897], ["O", 0.5169, 0.8828, 0.6835], ["Ga", 0.1905, 0.1476, 0.938], ["Al", 0.2244, 0.8834, 0.703], ["O", 0.0184, 0.0636, 0.5704], ["N", 0.2595, 0.2552, 0.9045], ["O", 0.5356, 0.709, 0.7256], ["O", 0.0904, 0.8584, 0.6891], ["O", 0.9489, 0.4725, 0.6842], ["O", 0.8593, 0.4023, 0.9731], ["O", 0.2683, 0.3238, 0.4798], ["O", 0.2812, 0.6629, 0.9016], ["O", 0.5974, 0.0009, 0.6277], ["Al", 0.197, 0.8119, 0.7862], ["Al", 0.4035, 0.424, 0.7177], ["O", 0.4575, 0.6079, 0.6607], ["O", 0.0206, 0.0229, 0.6448], ["Al", 0.3091, 0.8334, 0.5821], ["O", 0.726, 0.842, 0.7176], ["O", 0.2234, 0.5365, 0.5217], ["Ga", 0.9141, 0.3065, 0.8585], ["Ga", 0.7745, 0.5329, 0.5798], ["O", 0.5938, 0.0895, 0.5506], ["Al", 0.6257, 0.5933, 0.941], ["N", 0.979, 0.298, 0.7642], ["O", 0.0352, 0.6858, 0.5472], ["Al", 0.4195, 0.6211, 0.9032], ["Ga", 0.8079, 0.9617, 0.8579], ["O", 0.0831, 0.551, 0.8943], ["O", 0.1916, 0.3304, 0.8182], ["O", 0.7517, 0.8446, 0.8855], ["Al", 0.5649, 0.1202, 0.6002], ["Al", 0.9432, 0.9434, 0.7843], ["Ga", 0.2405, 0.1914, 0.5117], ["O", 0.9142, 0.9414, 0.7343], ["Al", 0.9389, 0.3468, 0.608], ["O", 0.4554, 0.6876, 0.5182], ["O", 0.6801, 0.9189, 0.497], ["Ga", 0.5836, 0.8607, 0.6077], ["O", 0.5617, 0.3066, 0.5411], ["O", 0.1433, 0.8204, 0.8695], ["N", 0.4255, 0.8857, 0.4684], ["Ga", 0.032, 0.0841, 0.8379], ["O", 0.7348, 0.3659, 0.7666], ["N", 0.9582, 0.9562, 0.8523], ["N", 0.8274, 0.7179, 0.4969], ["O", 0.3813, 0.3444, 0.7576], ["O", 0.9811, 0.9203, 0.5025], ["Ga", 0.3256, 0.3892, 0.9231], ["Al", 0.5609, 0.022, 0.6788], ["Al", 0.6143, 0.0431, 0.9097], ["Al", 0.3511, 0.0564, 0.5575], ["O", 0.1522, 0.1323, 0.4712], ["O", 0.1038, 0.0144, 0.9232], ["O", 0.1055, 0.4646, 0.7534], ["O", 0.159, 0.2988, 0.5404], ["O", 0.5784, 0.2812, 0.8613], ["Al", 0.1716, 0.5988, 0.927], ["O", 0.8234, 0.2345, 0.8223], ["Al", 0.0067, 0.0442, 0.9597], ["O", 0.5749, 0.2578, 0.7224], ["Ga", 0.0583, 0.2102, 0.564], ["Al", 0.1764, 0.4062, 0.5064], ["O", 0.5678, 0.882, 0.8438], ["N", 0.4602, 0.3131, 0.9448], ["Al", 0.1333, 0.2466, 0.6589], ["Ga", 0.6252, 0.9692, 0.8021], ["N", 0.3304, 0.0649, 0.9521], ["O", 0.6563, 0.4559, 0.9282], ["O", 0.4533, 0.1209, 0.6764], ["O", 0.9029, 0.1407, 0.951], ["Ga", 0.5579, 0.6501, 0.5583], ["Ga", 0.0438, 0.7264, 0.6677], ["Al", 0.2932, 0.7791, 0.8704], ["Ga", 0.4384, 0.626, 0.7565], ["O", 0.0414, 0.2216, 0.8597], ["Ga", 0.5114, 0.2642, 0.6689], ["O", 0.3116, 0.9606, 0.671], ["O", 0.239, 0.9007, 0.751], ["O", 0.7211, 0.3798, 0.6846], ["Ga", 0.7537, 0.5597, 0.4959], ["O", 0.459, 0.7394, 0.8768], ["Al", 0.3092, 0.6225, 0.6789], ["O", 0.2002, 0.189, 0.7563], ["O", 0.0731, 0.6485, 0.624], ["O", 0.6491, 0.6172, 0.4617], ["N", 0.5971, 0.1267, 0.8065], ["O", 0.2086, 0.9152, 0.6018], ["Al", 0.7327, 0.305, 0.6404], ["Al", 0.1208, 0.5142, 0.6472], ["N", 0.8199, 0.4152, 0.4792], ["Al", 0.4083, 0.4943, 0.6307], ["N", 0.6117, 0.2329, 0.6294], ["O", 0.0483, 0.8404, 0.7971], ["Al", 0.5734, 0.6038, 0.6929], ["O", 0.4725, 0.6599, 0.8041], ["O", 0.9678, 0.4411, 0.838], ["O", 0.4148, 0.0962, 0.6013], ["O", 0.2129, 0.137, 0.639], ["O", 0.1363, 0.6152, 0.6926], ["Al", 0.2888, 0.2694, 0.7822], ["O", 0.8264, 0.0819, 0.5247], ["O", 0.3809, 0.9183, 0.5489], ["N", 0.6265, 0.0207, 0.7258], ["O", 0.35, 0.2069, 0.8267]]}, "structure_after_r2scan": {"lattice_angstrom": [[12.219, 0.0, 0.0], [0.0, 12.219, 0.0], [0.0, 0.0, 34.393]], "sites_fractional": [["In", 0.0249, 0.005, 0.4543], ["In", 0.2198, 0.2294, 0.4241], ["In", 0.952, 0.4514, 0.4375], ["In", 0.275, 0.794, 0.4499], ["In", 0.5117, 0.9973, 0.4437], ["In", 0.7219, 0.252, 0.452], ["In", 0.5032, 0.5221, 0.4483], ["In", 0.735, 0.7463, 0.4448], ["As", 0.1059, 0.3768, 0.3904], ["As", 0.3814, 0.1173, 0.397], ["As", 0.127, 0.8797, 0.4022], ["As", 0.3653, 0.6323, 0.4046], ["As", 0.6125, 0.377, 0.4018], ["As", 0.8744, 0.125, 0.4103], ["As", 0.6309, 0.8744, 0.3965], ["As", 0.8754, 0.6254, 0.4], ["In", 0.9842, 0.2343, 0.3543], ["In", 0.2492, 0.9979, 0.3547], ["In", 0.0028, 0.7492, 0.3567], ["In", 0.2537, 0.5054, 0.3559], ["In", 0.5006, 0.2513, 0.3551], ["In", 0.7588, 0.0053, 0.3574], ["In", 0.4969, 0.7464, 0.357], ["In", 0.7456, 0.4977, 0.3571], ["As", 0.125, 0.125, 0.3109], ["As", 0.375, 0.375, 0.3109], ["As", 0.125, 0.625, 0.3109], ["As", 0.375, 0.875, 0.3109], ["As", 0.625, 0.125, 0.3109], ["As", 0.875, 0.375, 0.3109], ["As", 0.625, 0.625, 0.3109], ["As", 0.875, 0.875, 0.3109], ["In", 0.0, 0.0, 0.2665], ["In", 0.25, 0.25, 0.2665], ["In", 0.0, 0.5, 0.2665], ["In", 0.25, 0.75, 0.2665], ["In", 0.5, 0.0, 0.2665], ["In", 0.75, 0.25, 0.2665], ["In", 0.5, 0.5, 0.2665], ["In", 0.75, 0.75, 0.2665], ["As", 0.125, 0.375, 0.222], ["As", 0.375, 0.125, 0.222], ["As", 0.125, 0.875, 0.222], ["As", 0.375, 0.625, 0.222], ["As", 0.625, 0.375, 0.222], ["As", 0.875, 0.125, 0.222], ["As", 0.625, 0.875, 0.222], ["As", 0.875, 0.625, 0.222], ["In", 0.0, 0.25, 0.1776], ["In", 0.25, 0.0, 0.1776], ["In", 0.0, 0.75, 0.1776], ["In", 0.25, 0.5, 0.1776], ["In", 0.5, 0.25, 0.1776], ["In", 0.75, 0.0, 0.1776], ["In", 0.5, 0.75, 0.1776], ["In", 0.75, 0.5, 0.1776], ["As", 0.125, 0.125, 0.1332], ["As", 0.375, 0.375, 0.1332], ["As", 0.125, 0.625, 0.1332], ["As", 0.375, 0.875, 0.1332], ["As", 0.625, 0.125, 0.1332], ["As", 0.875, 0.375, 0.1332], ["As", 0.625, 0.625, 0.1332], ["As", 0.875, 0.875, 0.1332], ["In", 0.0047, 0.9949, 0.086], ["In", 0.2433, 0.258, 0.0889], ["In", 0.0021, 0.5002, 0.0901], ["In", 0.2454, 0.7581, 0.088], ["In", 0.5065, 0.9947, 0.0871], ["In", 0.7489, 0.2478, 0.0909], ["In", 0.4977, 0.4995, 0.09], ["In", 0.7497, 0.753, 0.0869], ["As", 0.1062, 0.3698, 0.0417], ["As", 0.3855, 0.1405, 0.0475], ["As", 0.124, 0.868, 0.0382], ["As", 0.3697, 0.6223, 0.0448], ["As", 0.6314, 0.3778, 0.0461], ["As", 0.867, 0.1257, 0.0461], ["As", 0.6273, 0.8707, 0.0354], ["As", 0.8983, 0.6428, 0.0461], ["In", 0.9682, 0.2493, 0.9935], ["In", 0.242, 0.0293, 0.008], ["In", 0.9797, 0.7447, 0.9822], ["In", 0.2092, 0.5273, 0.0066], ["In", 0.5014, 0.268, 0.0013], ["In", 0.773, 0.9957, 0.9939], ["In", 0.5283, 0.6976, 0.0012], ["In", 0.7829, 0.4968, 0.0119], ["O", 0.9246, 0.6728, 0.8568], ["O", 0.679, 0.0775, 0.9479], ["O", 0.8308, 0.9932, 0.6861], ["N", 0.0201, 0.1708, 0.6945], ["Ga", 0.9787, 0.7417, 0.5036], ["Al", 0.5394, 0.4146, 0.5388], ["O", 0.6988, 0.768, 0.6321], ["Al", 0.8283, 0.2386, 0.7685], ["Ga", 0.7419, 0.7885, 0.5318], ["Ga", 0.3626, 0.5502, 0.5366], ["Al", 0.9562, 0.5306, 0.8684], ["Al", 0.1722, 0.9328, 0.8855], ["Al", 0.7893, 0.137, 0.9164], ["Ga", 0.3953, 0.1588, 0.9233], ["Al", 0.012, 0.7829, 0.8447], ["O", 0.1205, 0.637, 0.9699], ["Al", 0.5671, 0.8114, 0.7296], ["Ga", 0.0139, 0.3408, 0.7133], ["O", 0.2088, 0.0813, 0.5475], ["O", 0.3082, 0.7895, 0.8226], ["O", 0.1332, 0.723, 0.485], ["O", 0.7394, 0.9224, 0.793], ["O", 0.1743, 0.0437, 0.8526], ["Al", 0.8331, 0.7562, 0.6123], ["N", 0.8099, 0.2748, 0.8986], ["O", 0.7707, 0.1161, 0.7501], ["Ga", 0.0548, 0.3596, 0.7964], ["O", 0.8491, 0.844, 0.5696], ["O", 0.8383, 0.5223, 0.8982], ["Al", 0.6227, 0.1193, 0.7498], ["Al", 0.768, 0.9532, 0.7346], ["N", 0.8935, 0.7568, 0.6621], ["O", 0.4984, 0.8387, 0.7739], ["O", 0.2929, 0.7256, 0.6827], ["Al", 0.9196, 0.9625, 0.546], ["Al", 0.0638, 0.1475, 0.7458], ["O", 0.2707, 0.685, 0.5581], ["Al", 0.6848, 0.1667, 0.8393], ["N", 0.6619, 0.5144, 0.5405], ["Al", 0.9445, 0.8889, 0.6854], ["N", 0.3217, 0.5103, 0.7217], ["N", 0.7291, 0.0546, 0.874], ["Al", 0.9269, 0.3691, 0.5173], ["O", 0.4819, 0.6081, 0.9468], ["O", 0.0596, 0.2236, 0.6123], ["O", 0.8982, 0.4851, 0.5452], ["O", 0.5459, 0.887, 0.9205], ["N", 0.6209, 0.1154, 0.4747], ["Al", 0.4561, 0.7611, 0.8171], ["O", 0.0339, 0.0393, 0.7796], ["O", 0.9285, 0.9163, 0.9824], ["O", 0.7975, 0.3716, 0.6054], ["Al", 0.6948, 0.0239, 0.5109], ["Ga", 0.797, 0.4741, 0.6819], ["O", 0.8796, 0.7199, 0.9377], ["O", 0.8459, 0.6188, 0.5965], ["O", 0.6663, 0.6008, 0.9858], ["Al", 0.6432, 0.3448, 0.7228], ["Al", 0.41, 0.9519, 0.9159], ["N", 0.1002, 0.1274, 0.9822], ["Al", 0.3343, 0.0468, 0.645], ["Ga", 0.544, 0.3511, 0.9009], ["O", 0.4223, 0.7886, 0.6122], ["N", 0.4102, 0.3412, 0.6624], ["Al", 0.4726, 0.1479, 0.8401], ["Al", 0.1809, 0.542, 0.7377], ["Al", 0.7515, 0.7243, 0.6805], ["O", 0.0176, 0.4315, 0.6058], ["Al", 0.9809, 0.5629, 0.5834], ["Al", 0.5326, 0.1607, 0.5161], ["Al", 0.3925, 0.8057, 0.6612], ["O", 0.0431, 0.4049, 0.4885], ["Al", 0.1648, 0.6478, 0.5274], ["O", 0.5409, 0.4452, 0.7204], ["O", 0.1311, 0.3529, 0.6734], ["O", 0.8584, 0.1979, 0.6339], ["Al", 0.7985, 0.4025, 0.9235], ["Al", 0.8111, 0.6876, 0.8955], ["N", 0.7022, 0.585, 0.6817], ["N", 0.4743, 0.0694, 0.8884], ["N", 0.5989, 0.7736, 0.5561], ["O", 0.4512, 0.4539, 0.5], ["Al", 0.2055, 0.1953, 0.8517], ["O", 0.948, 0.2627, 0.5508], ["O", 0.2309, 0.6484, 0.7672], ["Al", 0.1087, 0.9912, 0.6139], ["O", 0.6607, 0.659, 0.9026], ["N", 0.4579, 0.496, 0.577], ["O", 0.2617, 0.5049, 0.6339], ["O", 0.393, 0.1202, 0.515], ["Al", 0.9158, 0.0972, 0.6655], ["Al", 0.5949, 0.7832, 0.8836], ["Ga", 0.4767, 0.8133, 0.5157], ["O", 0.4226, 0.4508, 0.8915], ["O", 0.2415, 0.4655, 0.9494], ["O", 0.3032, 0.8776, 0.8972], ["O", 0.5131, 0.8451, 0.6819], ["Ga", 0.1854, 0.1249, 0.9364], ["Al", 0.2178, 0.8458, 0.7005], ["O", 0.0204, 0.0305, 0.5732], ["N", 0.2545, 0.2304, 0.9029], ["O", 0.5103, 0.6724, 0.7253], ["O", 0.0825, 0.8201, 0.6883], ["O", 0.9375, 0.4461, 0.6857], ["O", 0.8552, 0.386, 0.972], ["O", 0.2698, 0.3076, 0.4747], ["O", 0.2739, 0.6367, 0.9009], ["O", 0.5908, 0.9669, 0.6273], ["Al", 0.2117, 0.7809, 0.7834], ["Al", 0.4028, 0.384, 0.7149], ["O", 0.4496, 0.5732, 0.6578], ["O", 0.0008, 0.9825, 0.6479], ["Al", 0.3029, 0.8085, 0.581], ["O", 0.712, 0.8023, 0.7203], ["O", 0.2235, 0.5164, 0.5176], ["Ga", 0.9028, 0.2801, 0.8562], ["Ga", 0.7728, 0.4942, 0.577], ["O", 0.5895, 0.0555, 0.5484], ["Al", 0.6206, 0.5708, 0.939], ["N", 0.9757, 0.2659, 0.7632], ["O", 0.0326, 0.6556, 0.5459], ["Al", 0.4125, 0.5947, 0.9018], ["Ga", 0.791, 0.9304, 0.8445], ["O", 0.0765, 0.5242, 0.8925], ["O", 0.1847, 0.302, 0.8162], ["O", 0.7444, 0.814, 0.8754], ["Al", 0.5571, 0.0822, 0.5985], ["Al", 0.9858, 0.9029, 0.7803], ["Ga", 0.2476, 0.1774, 0.5062], ["O", 0.9116, 0.8884, 0.7384], ["Al", 0.9376, 0.3041, 0.6029], ["O", 0.4545, 0.6605, 0.516], ["O", 0.688, 0.886, 0.4948], ["Ga", 0.5783, 0.827, 0.6078], ["O", 0.5721, 0.2821, 0.5344], ["O", 0.1332, 0.7979, 0.8723], ["N", 0.4293, 0.8592, 0.4665], ["Ga", 0.0257, 0.0542, 0.834], ["O", 0.7422, 0.3458, 0.7572], ["N", 0.9451, 0.9201, 0.8363], ["N", 0.8271, 0.6931, 0.4973], ["O", 0.3853, 0.3108, 0.757], ["O", 0.9798, 0.8969, 0.5032], ["Ga", 0.3185, 0.3654, 0.9218], ["Al", 0.555, 0.986, 0.6795], ["Al", 0.6118, 0.016, 0.9061], ["Al", 0.3415, 0.031, 0.5534], ["O", 0.1508, 0.1191, 0.4665], ["O", 0.0949, 0.9908, 0.9223], ["O", 0.0888, 0.4483, 0.755], ["O", 0.1725, 0.2821, 0.5388], ["O", 0.5711, 0.2555, 0.8602], ["Al", 0.1631, 0.5731, 0.9257], ["O", 0.8072, 0.218, 0.8197], ["Al", 0.003, 0.022, 0.9601], ["O", 0.5741, 0.2202, 0.7176], ["Ga", 0.0809, 0.1758, 0.5621], ["Al", 0.1782, 0.3854, 0.5037], ["O", 0.5505, 0.8572, 0.8417], ["N", 0.4538, 0.291, 0.9434], ["Al", 0.1229, 0.2128, 0.658], ["Ga", 0.5884, 0.9454, 0.7967], ["N", 0.3242, 0.0413, 0.9508], ["O", 0.6503, 0.4326, 0.927], ["O", 0.4473, 0.0838, 0.6734], ["O", 0.8946, 0.1112, 0.9497], ["Ga", 0.5567, 0.6221, 0.557], ["Ga", 0.034, 0.6873, 0.6672], ["Al", 0.2848, 0.7544, 0.8713], ["Ga", 0.3961, 0.6034, 0.7567], ["O", 0.0283, 0.1907, 0.8556], ["Ga", 0.5069, 0.2277, 0.6643], ["O", 0.3064, 0.9216, 0.6687], ["O", 0.2304, 0.8765, 0.7481], ["O", 0.7154, 0.3464, 0.6775], ["Ga", 0.756, 0.538, 0.4949], ["O", 0.4518, 0.7111, 0.8747], ["Al", 0.3034, 0.5837, 0.6753], ["O", 0.2005, 0.1726, 0.7505], ["O", 0.066, 0.6159, 0.6222], ["O", 0.6522, 0.5993, 0.4601], ["N", 0.5788, 0.104, 0.8043], ["O", 0.2005, 0.89, 0.5998], ["Al", 0.7308, 0.2675, 0.6344], ["Al", 0.1148, 0.4788, 0.6443], ["N", 0.8207, 0.393, 0.477], ["Al", 0.4034, 0.4576, 0.6279], ["N", 0.6066, 0.1977, 0.6247], ["O", 0.0692, 0.7902, 0.7965], ["Al", 0.5577, 0.5684, 0.6938], ["O", 0.4538, 0.6245, 0.8031], ["O", 0.9597, 0.4134, 0.8365], ["O", 0.4044, 0.0635, 0.5983], ["O", 0.2009, 0.0963, 0.6394], ["O", 0.1297, 0.5791, 0.6899], ["Al", 0.2859, 0.243, 0.7807], ["O", 0.8244, 0.0494, 0.5265], ["O", 0.3704, 0.8916, 0.546], ["N", 0.6119, 0.983, 0.7285], ["O", 0.3395, 0.1778, 0.8256]]}, "definitions": "The barrier for holes is the channel's valence edge less the insulator's, and that for electrons is the insulator's conduction edge less the channel's. By our own rule, the glass's valence edge passes over one filled level for every 20 anions, which in oxides usually puts it 0.2 to 0.7 eV under the highest, and with nitrogen can put it further. Its conduction edge passes over up to as many empty levels that are spread over fewer than ten atoms.", "run_times": ["r²SCAN and HSE06 on the channel's crystal in our DFT code (8 atoms): 52 s on 16 vCPUs (AMD EPYC).", "melt, quench and vibrations of the glass with PET-MAD, 6 runs (125 atoms): 2,751 to 3,594 s each on 4 vCPUs (AMD EPYC).", "r²SCAN relaxation of the glass in our DFT code, 6 runs (125 atoms): 115 to 671 s each on 16 vCPUs (AMD EPYC, Intel Xeon).", "levels of the glass in our DFT code, once with HSE06 and twice with dielectric-dependent PBE0, 6 runs (125 atoms): 242 to 431 s each on 16 vCPUs (AMD EPYC, Intel Xeon).", "melt and quench of the insulator on the channel with PET-MAD, 10 runs (288 atoms): 669 to 1,565 s each on 16 vCPUs (AMD EPYC, Intel Xeon).", "r²SCAN relaxation of the stack in our DFT code, 10 runs (288 atoms): 308 to 745 s each on 16 vCPUs (AMD EPYC, Intel Xeon)."]}